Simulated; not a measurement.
{"formula": "K4Mn2O7", "space_group": "C2/m", "property": "magnetic ground state among collinear orders", "method": {"name": "r²SCAN+U (U = 1.7 eV on Mn)", "program": "dft", "known_error": "On oxides and halides with a U in our tests, it told rightly whether a magnet has a net moment or is an antiferromagnet in 158 of 184, missed measured ordered moments by 0.3 μB on average, and gave an order to 10 of 11 that really have none. Its competing phases and elements may have used any of our builds. Put on one zero, their energies agreed within 0.13 meV per atom in nine of ten, but about one magnetic run in fifty ended in another state."}, "notes": ["The moments are spins alone, and a site's is that within a sphere whose radius is about 0.4 of its atom's shortest bond.", "A label such as O3 counts that element's sites, in the structure's order.", "In our tests on oxides, the gap in r²SCAN with a U missed measured ones by 0.5 eV on average, and was about as often too wide as too narrow."], "caution": "Some of these results are doubtful; see the notes after them.", "structure": {"cell": {"a": 10.228, "b": 6.166, "c": 7.124, "beta": 103.01}, "sites": [["K", "2a", 0, 0, 0], ["K", "2c", 0, 0, 0.5], ["K", "4i", 0.3257, 0, 0.2947], ["Mn", "4i", 0.3635, 0, 0.7985], ["O", "2b", 0, 0.5, 0], ["O", "4i", 0.2169, 0, 0.8613], ["O", "8j", 0.1146, 0.2779, 0.324]], "relaxed_in": "r²SCAN+U (U = 1.7 eV on Mn)", "starting_structure": "a guess, made by putting other elements into another crystal's structure, and relaxing or resizing it with learned potentials"}, "values": {"magnetic_order": "antiferromagnetic", "kind_of_order_is_decided_in_this_method": true, "net_moment_μB_per_formula_unit": 0.0, "site_moments_μB": {"Mn": [1.47, -1.47], "O3": [0.04, -0.04]}, "list_of_orders": [{"order": "the ground state's order (spins opposed in all of the Mn–Mn pairs at 3.54 Å, all at 5.11 Å, all at 5.34 Å and all at 5.59 Å)", "energy_meV_per_magnetic_atom": -36}, {"order": "spins opposed in all of the Mn–Mn pairs at 3.54 Å, half at 5.11 Å, half at 5.34 Å and none at 5.59 Å", "energy_meV_per_magnetic_atom": -36}, {"order": "spins opposed in all of the Mn–Mn pairs at 3.54 Å, half at 5.11 Å, half at 5.34 Å and all at 5.59 Å", "energy_meV_per_magnetic_atom": -36}, {"order": "spins opposed in all of the Mn–Mn pairs at 3.54 Å, all at 5.11 Å, none at 5.34 Å and none at 5.59 Å", "energy_meV_per_magnetic_atom": -36}, {"order": "parallel spins", "energy_meV_per_magnetic_atom": 0}]}, "ground_state": {"method": "r²SCAN+U", "program": "dft", "energy_above_hull_meV_per_atom": 39}, "notes_on_the_results": {"notes": ["By their coarse meshes of k-points, the list's energies can be several meV off.", "Spins are opposed in all of the Mn–Mn pairs at 3.53 Å and in all at 5.11 Å. The spins form alternating (001) layers, 2.8 to 4.1 Å apart. The pairs that O bridges at over 140° are Mn–O–Mn at 3.53 Å (180°), all opposed.", "This is the lowest state found from 13 collinear starts. The list's distances and energies, per Mn, are from rougher runs with fewer k-points, on the structure relaxed from parallel spins. With the two compared states relaxed and with the full k-points, this state lies 37 meV per Mn below parallel spins. The list leaves out further states, from −36 up.", "The electrons with a U may settle in several states, and this is the lowest that a search found in this cell."]}}